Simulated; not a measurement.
{"material": "amorphous SiO₂/largely crystalline HfO₂ with an oxide layer of 75% Be and 25% Ga", "family": "dipole layers between amorphous silica and largely crystalline hafnia", "design": {"dopant": "Ga", "codopant": "Be", "share": 75}, "added_cations_1e14_per_cm2": {"Be": 5.44, "Ga": 1.81}, "method": "Learned potentials made this structure. NEP89 quenched the two films, and PET-MAD relaxed them, and then, with every mass set to 25 u, melted the middle of the stack at 5000 K, held it at 3200 K for 4.5 ps, cooled it to 1400 K in 9 ps and then to 100 K, and relaxed it. r²SCAN at 500 eV (PAW, Γ point, dipole correction) then relaxed it for up to 12 steps, towards 0.12 eV/Å. Atoms tagged 0 stayed where the potentials put them, and those tagged 2 moved as one body. The undoped stacks' and crystalline oxides' values were calculated beforehand in the DFT code, with the same PAW files. A threshold shift is the vacuum step of a blank, which is the same stack with a layer of HfO₂, less this stack's.", "check_against_measurements": "This method missed its check: for six elements, differences between mean shifts were 0.32 V off, where 0.25 was allowed and predicting no change gives 0.44. That supports a large change's direction, and not its size. The other quantities are unchecked. No measured shift was compared for Be. No measured shift was compared for Ga.", "limits": "There is no silicon channel, gate metal or fixed charge, and the layer was put at the interface by hand. The potentials have no explicit long-range electrostatics. PET-MAD's energies favour large dipoles more than r²SCAN's do, so it probably exaggerates differences between layers. The slab's free faces can set its gap. The melt's height is fixed by an assumed volume for each oxide, which the added thickness mostly repeats.", "note": "This is one small glass. Its step scatters from glass to glass by 0.6 to 1.2 V, depending on the layer, so only the mean of many is a prediction. A state's shares are as the DFT code divides it among the atoms, and another division would give other shares.", "zero_of_the_shifts": "The blank only adds HfO₂ to HfO₂, which should shift nothing, yet its vacuum step lies 0.26 ± 0.05 V from that of the stack with no layer, for an unknown cause. So the zero of these shifts is unsure by about that much, and those from the blank were mostly more negative than the measured ones.", "threshold_shift_of_all_cells_V": {"mean": 0.144, "standard_error": 0.078, "cells": 127, "mean_from_the_stack_with_no_layer": 0.412}, "r2SCAN": {"vacuum_step_hafnia_less_silica_eV": -2.329, "slab_gap_eV": 3.926, "highest_filled_state_shares": {"O": 0.94, "Si": 0.03, "Hf": 0.0, "Be": 0.02, "Ga": 0.0}, "lowest_empty_state_shares": {"O": 0.4, "Si": 0.0, "Hf": 0.6, "Be": 0.0, "Ga": 0.0}, "threshold_shift_V": 0.933, "largest_force_left_eV_per_angstrom": 0.109, "dopants": {"Be": {"effective_coordination_number": 3.16, "oxygen_bond_angstrom": 1.569, "share_of_its_oxygens_on_Si": 0.71, "share_of_its_oxygens_on_Hf": 0.35}, "Ga": {"effective_coordination_number": 4.42, "oxygen_bond_angstrom": 1.88, "share_of_its_oxygens_on_Si": 0.22, "share_of_its_oxygens_on_Hf": 0.89}}, "Si_O_Si_bridges": 41, "oxygens_on_one_Si": 15, "O_O_bonds": 0}, "structure_from_the_learned_potentials": {"cell_angstrom": [10.5, 10.5, 28.0], "elements": "O O Si O Si O O O O O Si Si O O O O O O O Si O O Si O O O O O Si O O O O Si O Si O Si O O Si O O O Si O O O Si O Si Si Si Si Si O O O O O O O O O Si Si Si Si O Si O Si O O O Hf O O O O O O O Hf Hf O O O O O Hf Hf O O O O O O Hf Hf O O Hf O Hf O O Hf Hf O Hf Hf O O Hf O Hf O O Hf O O O O O O Hf O Hf O O Hf O O O Hf O Hf Hf O O Hf Hf O O O Be Be Be O O Ga O O Be O Ga Be O Be O", "tags": "11101100100001111100010011001010101110101001101101000000001100000111111121221212111222211121221111211111122112211222122221212222112211121122211211111111111111111", "positions_angstrom": [[3.448, 3.8, 12.081], [10.254, 4.797, 9.729], [2.445, 0.388, 9.624], [2.556, 7.418, 8.891], [2.287, 3.306, 11.05], [9.442, 1.477, 12.968], [2.048, 0.667, 8.064], [3.734, 3.728, 6.13], [1.455, 9.645, 10.007], [0.396, 8.59, 7.846], [4.088, 7.032, 8.541], [5.14, 9.681, 7.012], [4.251, 5.845, 7.453], [2.617, 9.002, 13.874], [4.225, 8.369, 11.921], [0.437, 5.879, 12.125], [0.168, 7.396, 10.08], [2.102, 4.986, 14.048], [7.866, 5.01, 7.741], [4.957, 4.532, 6.815], [5.914, 10.472, 8.213], [8.302, 10.457, 9.368], [1.022, 4.642, 8.704], [4.654, 8.32, 7.751], [7.432, 1.516, 11.257], [6.243, 9.19, 10.434], [7.579, 8.41, 8.042], [7.849, 2.363, 8.481], [9.96, 2.633, 11.808], [9.134, 9.117, 5.97], [0.971, 3.082, 12.012], [1.551, 3.405, 7.792], [7.108, 4.198, 10.118], [1.189, 8.236, 9.194], [7.42, 0.135, 13.755], [10.112, 6.073, 10.789], [4.73, 4.248, 14.415], [7.139, 3.821, 8.561], [3.937, 6.335, 12.829], [9.204, 5.132, 5.598], [3.599, 4.761, 13.388], [6.347, 9.361, 5.936], [3.873, 10.435, 6.338], [2.182, 4.474, 9.904], [9.866, 7.947, 15.01], [7.524, 7.031, 5.855], [6.619, 5.042, 12.576], [2.434, 1.824, 10.388], [2.306, 0.413, 6.48], [3.906, 10.28, 9.995], [7.704, 5.474, 6.193], [7.001, 9.549, 9.036], [0.225, 5.644, 5.986], [2.143, 3.384, 6.25], [7.676, 8.526, 6.417], [5.615, 3.677, 8.032], [6.231, 4.824, 5.786], [2.024, 1.841, 5.747], [4.742, 6.634, 9.945], [9.779, 1.952, 10.339], [0.423, 7.21, 5.53], [0.58, 5.734, 7.58], [1.295, 9.807, 5.815], [1.266, 4.502, 5.421], [0.193, 8.676, 6.255], [3.807, 7.866, 13.778], [7.715, 4.843, 11.467], [8.296, 1.492, 9.834], [8.525, 6.196, 11.073], [7.7, 1.48, 12.886], [3.376, 6.926, 15.168], [4.859, 9.688, 11.162], [9.176, 6.862, 20.744], [2.17, 2.457, 16.94], [7.427, 9.615, 22.517], [5.68, 8.326, 22.138], [3.992, 0.254, 18.844], [2.181, 4.342, 20.554], [2.255, 5.206, 16.753], [3.931, 1.932, 22.576], [8.372, 7.292, 14.953], [6.891, 2.576, 13.712], [4.204, 8.278, 18.199], [9.183, 3.083, 22.142], [0.428, 0.498, 21.043], [5.685, 4.334, 20.557], [0.432, 1.932, 22.571], [7.446, 0.237, 18.899], [0.233, 8.237, 19.011], [7.396, 2.915, 18.715], [9.178, 8.327, 22.136], [9.143, 9.339, 18.329], [3.924, 9.616, 22.512], [7.428, 7.174, 22.564], [3.976, 2.971, 18.614], [0.697, 0.908, 14.999], [3.884, 5.484, 18.908], [5.846, 0.213, 16.769], [7.428, 5.743, 21.038], [7.468, 1.599, 17.238], [7.357, 8.237, 17.859], [1.954, 7.585, 17.393], [5.799, 9.453, 18.418], [2.3, 10.381, 16.859], [2.085, 9.249, 18.491], [3.926, 7.176, 22.564], [3.929, 4.372, 22.51], [2.156, 3.991, 18.395], [0.328, 1.49, 17.074], [0.424, 9.617, 22.508], [3.927, 5.745, 21.038], [5.503, 10.471, 14.259], [7.399, 5.432, 18.784], [7.433, 1.93, 22.579], [3.929, 0.498, 21.05], [0.43, 4.373, 22.505], [3.732, 6.616, 17.171], [5.682, 9.585, 20.559], [2.179, 6.865, 20.74], [5.683, 3.08, 22.144], [2.182, 1.612, 20.756], [0.455, 0.223, 18.747], [5.678, 6.858, 20.747], [0.501, 5.422, 18.925], [2.176, 9.588, 20.554], [9.181, 4.337, 20.554], [2.182, 3.084, 22.14], [5.682, 1.609, 20.762], [3.934, 1.475, 17.154], [0.537, 6.745, 14.773], [9.179, 1.613, 20.758], [7.43, 0.495, 21.051], [0.385, 2.939, 18.615], [9.984, 8.274, 16.644], [5.018, 0.229, 12.386], [2.178, 8.328, 22.133], [3.876, 0.924, 15.084], [5.687, 4.168, 18.487], [0.428, 5.747, 21.032], [7.433, 4.371, 22.512], [9.173, 9.588, 20.557], [9.185, 4.129, 18.441], [7.58, 6.271, 16.415], [0.429, 7.177, 22.56], [5.181, 8.55, 14.384], [5.489, 5.527, 16.875], [5.627, 4.267, 15.72], [0.856, 5.828, 13.504], [4.402, 6.923, 11.37], [9.363, 5.646, 17.054], [9.05, 0.278, 16.908], [0.278, 6.842, 17.719], [9.141, 2.754, 16.827], [5.69, 2.867, 16.72], [6.596, 4.128, 13.796], [10.046, 9.26, 14.127], [2.268, 10.41, 14.961], [10.129, 0.269, 14.052], [8.886, 3.803, 12.052], [2.018, 5.959, 15.306], [7.094, 4.731, 15.264]]}, "structure_after_r2SCAN": {"cell_angstrom": [10.5, 10.5, 28.0], "elements": "O O Si O Si O O O O O Si Si O O O O O O O Si O O Si O O O O O Si O O O O Si O Si O Si O O Si O O O Si O O O Si O Si Si Si Si Si O O O O O O O O O Si Si Si Si O Si O Si O O O Hf O O O O O O O Hf Hf O O O O O Hf Hf O O O O O O Hf Hf O O Hf O Hf O O Hf Hf O Hf Hf O O Hf O Hf O O Hf O O O O O O Hf O Hf O O Hf O O O Hf O Hf Hf O O Hf Hf O O O Be Be Be O O Ga O O Be O Ga Be O Be O", "tags": "11101100100001111100010011001010101110101001101101000000001100000111111121221212111222211121221111211111122112211222122221212222112211121122211211111111111111111", "positions_angstrom": [[3.455, 3.758, 12.016], [10.218, 4.768, 9.683], [2.434, 0.376, 9.612], [2.556, 7.418, 8.891], [2.269, 3.291, 11.013], [9.405, 1.519, 12.869], [2.048, 0.667, 8.064], [3.734, 3.728, 6.13], [1.456, 9.635, 10.019], [0.396, 8.59, 7.846], [4.088, 7.032, 8.541], [5.14, 9.681, 7.012], [4.251, 5.845, 7.453], [2.627, 9.088, 13.661], [4.254, 8.368, 11.849], [0.355, 5.834, 12.032], [0.152, 7.393, 10.046], [2.067, 5.01, 13.903], [7.866, 5.01, 7.741], [4.957, 4.532, 6.815], [5.914, 10.472, 8.213], [8.313, 10.447, 9.36], [1.022, 4.642, 8.704], [4.654, 8.32, 7.751], [7.403, 1.527, 11.198], [6.253, 9.176, 10.423], [7.579, 8.41, 8.042], [7.849, 2.363, 8.481], [9.935, 2.687, 11.738], [9.134, 9.117, 5.97], [0.951, 3.095, 11.975], [1.551, 3.405, 7.792], [7.062, 4.19, 10.108], [1.189, 8.236, 9.194], [7.423, 0.151, 13.693], [10.056, 6.07, 10.701], [4.682, 4.299, 14.301], [7.139, 3.821, 8.561], [3.908, 6.336, 12.689], [9.204, 5.132, 5.598], [3.57, 4.785, 13.265], [6.347, 9.361, 5.936], [3.873, 10.435, 6.338], [2.167, 4.488, 9.9], [9.854, 8.018, 14.738], [7.524, 7.031, 5.855], [6.598, 5.096, 12.514], [2.414, 1.804, 10.383], [2.306, 0.413, 6.48], [3.903, 10.274, 9.947], [7.704, 5.474, 6.193], [7.001, 9.549, 9.036], [0.225, 5.644, 5.986], [2.143, 3.384, 6.25], [7.676, 8.526, 6.417], [5.615, 3.677, 8.032], [6.231, 4.824, 5.786], [2.024, 1.841, 5.747], [4.794, 6.614, 9.906], [9.773, 1.974, 10.29], [0.423, 7.21, 5.53], [0.58, 5.734, 7.58], [1.295, 9.807, 5.815], [1.266, 4.502, 5.421], [0.193, 8.676, 6.255], [3.795, 7.925, 13.583], [7.689, 4.887, 11.404], [8.298, 1.485, 9.8], [8.471, 6.234, 10.962], [7.68, 1.488, 12.813], [3.304, 7.006, 14.949], [4.869, 9.708, 11.103], [9.149, 6.977, 20.435], [2.141, 2.59, 16.645], [7.399, 9.73, 22.208], [5.652, 8.441, 21.828], [3.978, 0.383, 18.546], [2.153, 4.457, 20.245], [2.219, 5.327, 16.525], [3.903, 2.047, 22.267], [8.358, 7.368, 14.686], [6.919, 2.597, 13.672], [4.189, 8.412, 17.893], [9.155, 3.198, 21.833], [0.401, 0.613, 20.734], [5.657, 4.449, 20.248], [0.405, 2.047, 22.262], [7.416, 0.364, 18.582], [0.193, 8.362, 18.729], [7.39, 3.036, 18.395], [9.15, 8.442, 21.827], [9.117, 9.467, 18.012], [3.896, 9.731, 22.203], [7.4, 7.289, 22.255], [3.94, 3.09, 18.34], [0.684, 0.984, 14.735], [3.862, 5.596, 18.634], [5.829, 0.319, 16.457], [7.401, 5.858, 20.728], [7.458, 1.744, 16.896], [7.314, 8.356, 17.536], [1.927, 7.699, 17.148], [5.778, 9.583, 18.116], [2.27, 10.514, 16.584], [2.053, 9.375, 18.194], [3.898, 7.291, 22.254], [3.901, 4.486, 22.2], [2.122, 4.096, 18.114], [0.31, 1.607, 16.768], [0.396, 9.732, 22.199], [3.899, 5.86, 20.728], [5.508, 10.468, 14.189], [7.368, 5.553, 18.491], [7.405, 2.045, 22.269], [3.902, 0.613, 20.74], [0.403, 4.488, 22.196], [3.706, 6.735, 16.922], [5.655, 9.7, 20.25], [2.152, 6.979, 20.43], [5.655, 3.195, 21.835], [2.154, 1.727, 20.446], [0.42, 0.341, 18.442], [5.651, 6.973, 20.438], [0.47, 5.539, 18.636], [2.148, 9.703, 20.245], [9.153, 4.452, 20.245], [2.154, 3.199, 21.831], [5.654, 1.724, 20.453], [3.895, 1.611, 16.865], [0.515, 6.801, 14.59], [9.152, 1.728, 20.449], [7.402, 0.61, 20.742], [0.351, 3.049, 18.322], [9.957, 8.407, 16.363], [5.036, 0.247, 12.313], [2.15, 8.443, 21.824], [3.856, 1.028, 14.829], [5.659, 4.273, 18.203], [0.4, 5.862, 20.723], [7.406, 4.486, 22.203], [9.145, 9.702, 20.248], [9.164, 4.241, 18.129], [7.543, 6.414, 16.176], [0.401, 7.292, 22.25], [5.168, 8.548, 14.292], [5.46, 5.659, 16.621], [5.61, 4.389, 15.525], [0.815, 5.82, 13.38], [4.456, 6.915, 11.306], [9.331, 5.784, 16.79], [9.03, 0.408, 16.593], [0.247, 6.966, 17.436], [9.136, 2.884, 16.511], [5.649, 2.971, 16.476], [6.672, 4.147, 13.692], [10.062, 9.303, 13.828], [2.264, 10.524, 14.675], [10.111, 0.313, 13.826], [8.86, 3.85, 11.996], [1.985, 6.054, 15.1], [7.106, 4.787, 15.116]]}, "run_times": ["melt and quench of 2 cells with the learned potential PET-MAD, 64 runs (161 atoms): 1,880 to 5,848 s each on 4 vCPUs (AMD EPYC, Intel Xeon).", "r²SCAN relaxation, 127 runs (161 atoms): 128 to 845 s each on 16 vCPUs (AMD EPYC, Intel Xeon).", "HSE06 single point, 4 runs (161 atoms): 317 to 617 s each on 16 vCPUs (AMD EPYC)."]}